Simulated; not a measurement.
{"formula": "CoO", "space_group": "R-3m", "property": "relaxed structure and ground state", "method": {"name": "optB88-vdW", "program": "VASP 6.6.1", "in_general": "The crystal is relaxed with density functional theory in VASP, a plane-wave PAW code, using optB88-vdW, a nonlocal van der Waals functional, with spin. DFT starts from a learned potential's guess (PET-MAD or PET-OMat) where that lies near the starting structure, and from the starting structure too where the guess goes far. A few collinear magnetic orders are tried wherever a moment survives, and the relaxation keeps the starting symmetry unless such an order lowers it. All this is at 0 K, for perfectly ordered crystals, without zero-point energy, spin–orbit coupling or a Hubbard U. VASP gives the energies, forces and stresses, and our own optimiser moves the atoms and the cell, with the stress corrected for the finite cutoff.", "caveats": ["This functional's exchange is a GGA's, which makes a magnetic insulator's gap far too narrow, or closes it. In our test rev-vdW-DF2 gave NiCl₂ 1.0 eV, where HSE06 gave 4.2.", "The ground state's runs didn't search the filling of the open d or f shell, so a state of lower energy, perhaps with a gap, may have been missed."]}, "notes": ["This functional's exchange is a GGA's, which makes a magnetic insulator's gap far too narrow, or closes it. In our test rev-vdW-DF2 gave NiCl₂ 1.0 eV, where HSE06 gave 4.2."], "structure": {"cell": {"a": 2.823, "c": 7.968}, "sites": [["Co", "3a", 0, 0, 0], ["O", "3b", 0, 0, 0.5]], "relaxed_in": "optB88-vdW", "starting_structure": "a measured one from the Crystallography Open Database", "before_relaxation": {"space_group": "Fm-3m", "cell": {"a": 4.263}, "sites": [["Co", "4a", 0, 0, 0], ["O", "4b", 0.5, 0.5, 0.5]]}}, "values": {"volume_Å3_per_atom": 9.17, "density_g_per_cm3": 6.79, "formation_energy_eV_per_atom": -0.832, "band_gap_eV": 0.0, "magnetic_order": "antiferromagnetic", "net_spin_moment_μB_per_formula_unit": 0.0, "largest_atomic_spin_moment_μB": 2.33}, "measured": ["Measured at an unlisted temperature, in space group Fm-3m: a = 4.263 Å (Sasaki et al., Proceedings of the Japan Academy Series B, 1979; COD 1533087). The relaxed volume is 5.4% smaller. The relaxed crystal is less symmetric than the measured one: its cell's shape differs by strains of up to 9.4%."], "notes_on_the_results": {"notes": ["Relaxed CoO: space group R-3m, 2 atoms in the primitive cell, 9.17 Å³ per atom, 6.79 g/cm³", "The crystal began in space group Fm-3m with 2 atoms in the primitive cell, and lost some of that symmetry.", "Neighbours: Co has 6 O at 2.10 Å [CoO₆ octahedron, angles 84 to 96°]. O has 6 Co at 2.10 Å. The shortest Co–Co distance is 2.82 Å.", "Formation energy: −0.832 eV per atom, from ferromagnetic hcp Co (space group P6_3/mmc) and O₂ molecules.", "Magnetism: antiferromagnetic, with no net moment. Spins are parallel out to 2.82 Å, and opposed in all of the Co–Co pairs at 3.12 Å and in all at 4.20 Å. The spins form alternating (001) layers, 2.7 Å apart. In the usual cubic axes of the undistorted crystal, they are (111) layers. The pairs that O bridges at over 140° are Co–O–Co at 4.20 Å (180°), all opposed. The moments within atomic spheres, whose radii are about 0.4 of each atom's shortest bond and so grow with it, are Co ±2.33 μB.", "This is the lowest state found from 15 collinear starts. On the structure relaxed from parallel spins, rougher runs with fewer k-points give the states these energies in meV per Co, by the share of Co–Co pairs that are opposed: this order (half at 2.99 Å and all at 4.23 Å), −147; 1/4 at 2.99 Å and half at 4.23 Å, −92; 1/3 at 2.99 Å and 1/3 at 4.23 Å, −21; 2/3 at 2.99 Å and 1/3 at 4.23 Å, −2.8; parallel, 0. With each relaxed and with the full k-points, this state lies 227 meV per Co below parallel spins. The list leaves out further states, from +37 up.", "Band gap (optB88-vdW): none, so it is a metal. The density of states at the Fermi level, averaged over about 0.1 eV, is 0.99 per eV per atom."]}, "run_times": {"this_calculation": ["VASP, optB88-vdW single point, 22 runs (light settings): from 8 s (2 atoms, 9×9×9 k-mesh) to 76 s (4 atoms, 256 k-points, spin-polarised) on 16 vCPUs, summing to 13 min.", "The learned potential PET-OMat, finite-difference Hessian to precondition DFT's relaxation, 7 runs: from 7 s (2 atoms) to 12 s (4 atoms) on 4 vCPUs (AMD EPYC), summing to 60 s.", "VASP, optB88-vdW relaxation, 7 runs (spin-polarised): from 53 s (2 atoms, 13×13×13 k-mesh, 3 steps) to 6.7 min (4 atoms, 3,200 k-points, 3 steps) on 16 vCPUs (AMD EPYC), summing to 21 min.", "VASP, optB88-vdW single point with band energies (4 atoms, 3,200 k-points, bands at 319 k-points, spin-polarised): 3.7 min on 16 vCPUs (Intel Xeon).", "Together these used 10 vCPU-hours."]}}